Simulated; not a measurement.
{"material": "amorphous SiO₂/largely crystalline HfO₂ with an oxide layer of V, at 10.9×10¹⁴ cations/cm²", "family": "thinner and thicker dipole layers between amorphous silica and largely crystalline hafnia", "design": {"dopant": "V", "codopant": null, "share": 50, "cations": 12}, "added_cations_1e14_per_cm2": {"V": 10.88}, "method": "Learned potentials made this structure. NEP89 quenched the two films, and PET-MAD relaxed them, and then, with every mass set to 25 u, melted the middle of the stack at 5000 K, held it at 3200 K for 4.5 ps, cooled it to 1400 K in 9 ps and then to 100 K, and relaxed it. r²SCAN at 500 eV (PAW, Γ point, dipole correction) then relaxed it for up to 12 steps, towards 0.12 eV/Å. Atoms tagged 0 stayed where the potentials put them, and those tagged 2 moved as one body. The undoped stacks' and crystalline oxides' values were calculated beforehand in the DFT code, with the same PAW files. A threshold shift is the vacuum step of a blank, which is the same stack with a layer of HfO₂, less this stack's. Each film's order is measured by the strongest Bragg peak of its outermost 12 cations, which is 1 in a perfect crystal. With only that many atoms, even a glass has a sizeable peak by chance. They are mostly atoms that are held during the melt, so either film can be less ordered nearer the layer. A cell counts only if a chain of bonds to oxygen joins the silica to the hafnia. By our own rule, a bond is within 1.25 times the sum of two covalent radii, or 3.1 Å for Ag, Cd, Hg, Tl, Pb, Bi and Po. This test wasn't applied to the blank's cells, or to those of the check against measurements. The blank's layer has as many cations as this one. What HSE06 adds to the blank is taken from a blank with eight.", "check_against_measurements": "At this dose the method failed its check. With La, Al and Y, mean shifts from the blank were 0.37 V off, where predicting no shift gives 0.29, though the three came out in the measured order. From the stack with no layer, which wasn't the check's zero, they were 0.20 V off. The measured values were interpolated or scaled from other doses, and the other elements and quantities are unchecked at this one. No measured shift was compared for V.", "limits": "There is no silicon channel, gate metal or fixed charge, and the layer was put at the interface by hand. The potentials have no explicit long-range electrostatics. PET-MAD's energies favour large dipoles more than r²SCAN's do, so it probably exaggerates differences between layers. The slab's free faces can set its gap. The melt's height is fixed by an assumed volume for each oxide, which the added thickness mostly repeats.", "zero_of_the_shifts": "The blank only adds HfO₂ to HfO₂, which should shift nothing, yet its vacuum step lies 0.41 ± 0.05 V from that of the stack with no layer, for an unknown cause. So the zero of these shifts is unsure by about that much, and those from the blank were mostly more negative than the measured ones.", "threshold_shift_of_all_cells_V": {"mean": -0.652, "standard_error": 0.079, "cells": 111, "mean_from_the_stack_with_no_layer": -0.259}, "r2SCAN": {"vacuum_step_hafnia_less_silica_eV": -2.364, "slab_gap_eV": 0.706, "highest_filled_state_shares": {"O": 0.94, "Si": 0.06, "Hf": 0.0, "V": 0.0}, "lowest_empty_state_shares": {"O": 0.28, "Si": 0.0, "Hf": 0.02, "V": 0.7}, "threshold_shift_V": 0.708, "largest_force_left_eV_per_angstrom": 1.942, "dopants": {"V": {"effective_coordination_number": 3.99, "oxygen_bond_angstrom": 1.726, "share_of_its_oxygens_on_Si": 0.18, "share_of_its_oxygens_on_Hf": 0.61}}, "strongest_Bragg_peak_of_the_outermost": {"Hf": 1.0, "Si": 0.65}, "fewest_bonds_to_cut_to_part_the_films": 5, "Si_O_Si_bridges": 43, "oxygens_on_one_Si": 11, "O_O_bonds": 0}, "structure_from_the_learned_potentials": {"cell_angstrom": [10.5, 10.5, 32.0], "elements": "O O O O O O O O Si O Si O O O Si O Si O O Si O Si O O Si Si Si O O O Si O O O Si O Si O O O Si O O O O O O O O Si Si Si Si O Si O O O O Si O O Si O Si O Si O O O Si Si Hf O O Hf Hf O O O O Hf O O O O O Hf O Hf O O O O Hf O O Hf O Hf O Hf O O O O O O Hf O O O O Hf Hf Hf O Hf O O Hf O O O Hf O Hf O O O Hf Hf O O Hf O Hf O O O Hf O Hf O O O O V O O O O V O V O O V O V O O V O O V O O O O O O O V V V V O O O O O O V O O", "tags": "001010101101101100101000000111100101010101101000101000101111001110101011212122221212212111121121211212122211222212112122112122122122112111121211111111111111111111111111111111111111111111", "positions_angstrom": [[5.346, 7.885, 5.571], [6.791, 5.822, 5.972], [8.361, 9.99, 10.171], [0.037, 2.566, 6.787], [6.662, 4.821, 15.102], [3.437, 4.273, 8.206], [6.952, 4.765, 12.472], [1.665, 0.792, 5.819], [0.645, 8.585, 14.223], [5.879, 0.43, 10.29], [1.586, 2.216, 6.581], [7.512, 4.637, 10.192], [3.603, 6.646, 12.094], [2.336, 8.826, 7.317], [7.396, 0.717, 9.649], [1.954, 3.475, 10.215], [7.77, 0.373, 6.42], [4.191, 5.452, 5.947], [10.435, 1.71, 16.938], [1.474, 7.513, 7.794], [3.722, 1.212, 11.857], [8.383, 5.905, 6.241], [7.542, 0.557, 8.015], [5.347, 9.317, 7.767], [9.937, 8.491, 6.031], [5.214, 8.133, 8.882], [2.143, 9.734, 5.956], [10.478, 3.32, 11.9], [4.324, 10.345, 14.706], [4.073, 8.19, 9.977], [0.114, 6.464, 10.131], [5.153, 6.782, 7.967], [8.458, 3.424, 8.106], [5.672, 2.867, 11.538], [2.932, 2.97, 9.021], [3.243, 5.836, 14.675], [5.375, 6.476, 6.37], [9.11, 4.478, 13.977], [8.534, 5.994, 7.866], [2.392, 9.09, 11.75], [9.028, 3.075, 6.608], [7.859, 6.768, 14.121], [10.052, 5.076, 9.51], [8.937, 9.77, 6.121], [0.892, 5.782, 11.405], [9.098, 7.178, 5.494], [3.725, 9.862, 5.515], [1.899, 6.135, 7.014], [7.726, 2.174, 10.189], [8.52, 4.809, 8.977], [8.027, 8.437, 10.474], [2.922, 4.879, 6.775], [5.168, 9.394, 6.139], [10.449, 7.977, 7.486], [8.096, 8.251, 13.579], [0.84, 8.941, 5.252], [6.69, 8.03, 9.633], [9.378, 7.499, 10.311], [2.419, 1.526, 15.198], [1.263, 4.175, 11.488], [6.382, 10.398, 5.706], [2.355, 1.893, 7.967], [3.658, 8.15, 11.519], [4.23, 2.222, 9.518], [7.201, 3.4, 11.337], [8.192, 1.866, 5.912], [4.915, 1.644, 10.84], [2.261, 3.598, 5.983], [1.379, 7.168, 9.366], [8.988, 4.465, 5.757], [9.444, 3.125, 13.124], [7.648, 5.206, 13.808], [3.918, 2.373, 26.323], [4.922, 1.318, 17.081], [2.628, 4.126, 26.693], [4.445, 10.312, 20.263], [1.252, 4.125, 25.223], [0.13, 9.375, 24.926], [7.91, 5.868, 24.732], [7.904, 9.37, 24.732], [2.646, 4.836, 18.566], [3.914, 9.373, 26.324], [5.87, 9.402, 21.491], [5.383, 5.874, 24.925], [5.068, 7.623, 26.744], [6.473, 7.687, 23.086], [2.656, 9.373, 24.74], [5.82, 4.523, 21.462], [2.635, 2.406, 17.806], [6.255, 2.19, 18.974], [4.338, 1.883, 19.654], [7.874, 7.622, 26.684], [5.011, 7.761, 15.1], [4.974, 8.49, 19.003], [1.251, 7.626, 25.225], [1.415, 7.679, 23.129], [2.623, 0.623, 26.694], [2.255, 9.53, 22.629], [7.784, 5.592, 21.113], [3.92, 5.873, 26.321], [3.61, 0.7, 21.932], [6.503, 4.125, 25.218], [1.431, 0.792, 23.135], [10.315, 7.626, 26.748], [5.07, 4.124, 26.745], [2.626, 7.626, 26.696], [6.264, 0.221, 19.305], [2.578, 6.216, 20.558], [9.163, 9.373, 26.316], [2.66, 5.877, 24.739], [0.132, 2.376, 24.927], [5.379, 9.375, 24.928], [6.867, 4.172, 23.121], [9.164, 2.374, 26.316], [3.032, 10.423, 13.113], [0.822, 5.438, 19.716], [5.066, 0.624, 26.747], [2.749, 2.453, 22.644], [7.873, 0.626, 26.681], [10.313, 0.624, 26.745], [4.13, 6.476, 19.051], [6.674, 0.675, 23.172], [7.876, 4.127, 26.694], [8.847, 7.628, 22.155], [6.496, 0.625, 25.215], [7.906, 2.382, 24.732], [7.743, 9.543, 22.408], [0.135, 5.876, 24.932], [10.317, 4.123, 26.747], [4.119, 3.97, 22.344], [1.249, 0.625, 25.223], [9.164, 5.872, 26.318], [5.096, 5.901, 17.334], [5.272, 6.485, 20.858], [6.498, 7.625, 25.215], [3.967, 7.089, 23.054], [2.219, 5.904, 22.57], [3.565, 8.733, 21.295], [7.198, 7.126, 19.109], [2.658, 2.371, 24.741], [8.916, 5.464, 22.764], [5.38, 2.375, 24.927], [7.967, 2.21, 22.585], [4.816, 4.3, 19.565], [2.229, 4.268, 12.81], [9.585, 8.696, 13.914], [4.682, 8.973, 12.573], [8.42, 7.234, 20.399], [9.853, 6.856, 19.672], [0.569, 6.254, 17.684], [0.3, 5.614, 21.67], [1.598, 4.062, 23.174], [6.761, 8.889, 18.841], [8.1, 9.034, 20.252], [0.773, 2.277, 15.461], [1.264, 10.02, 13.91], [6.468, 3.564, 17.456], [3.624, 2.071, 16.434], [0.358, 8.973, 18.392], [5.632, 4.585, 16.422], [2.152, 3.191, 20.587], [6.796, 2.798, 20.848], [5.361, 9.023, 14.288], [10.181, 2.059, 14.142], [0.966, 8.324, 15.814], [1.205, 7.74, 17.398], [2.592, 10.306, 19.228], [2.781, 7.6, 17.948], [8.099, 2.574, 12.522], [0.192, 1.149, 19.64], [7.096, 9.317, 14.306], [0.868, 9.42, 21.09], [9.377, 3.6, 22.633], [9.925, 2.226, 18.523], [3.218, 3.339, 19.299], [0.985, 10.074, 19.574], [2.49, 5.976, 13.315], [4.251, 3.588, 15.896], [1.012, 3.81, 15.66], [10.325, 3.799, 18.992], [1.258, 7.24, 13.557], [7.261, 9.131, 17.372], [8.923, 0.578, 22.034], [5.08, 7.78, 22.038], [7.677, 8.284, 12.039], [8.298, 1.961, 18.618]]}, "structure_after_r2SCAN": {"cell_angstrom": [10.5, 10.5, 32.0], "elements": "O O O O O O O O Si O Si O O O Si O Si O O Si O Si O O Si Si Si O O O Si O O O Si O Si O O O Si O O O O O O O O Si Si Si Si O Si O O O O Si O O Si O Si O Si O O O Si Si Hf O O Hf Hf O O O O Hf O O O O O Hf O Hf O O O O Hf O O Hf O Hf O Hf O O O O O O Hf O O O O Hf Hf Hf O Hf O O Hf O O O Hf O Hf O O O Hf Hf O O Hf O Hf O O O Hf O Hf O O O O V O O O O V O V O O V O V O O V O O V O O O O O O O V V V V O O O O O O V O O", "tags": "001010101101101100101000000111100101010101101000101000101111001110101011212122221212212111121121211212122211222212112122112122122122112111121211111111111111111111111111111111111111111111", "positions_angstrom": [[5.346, 7.885, 5.571], [6.791, 5.822, 5.972], [8.314, 9.934, 10.228], [0.037, 2.566, 6.787], [6.976, 4.602, 15.338], [3.437, 4.273, 8.206], [7.168, 4.594, 12.634], [1.665, 0.792, 5.819], [0.871, 8.051, 14.334], [5.878, 0.435, 10.249], [1.586, 2.216, 6.581], [7.6, 4.557, 10.271], [3.896, 6.614, 12.019], [2.336, 8.826, 7.317], [7.411, 0.682, 9.645], [1.877, 3.515, 10.125], [7.77, 0.373, 6.42], [4.191, 5.452, 5.947], [10.707, 1.446, 16.936], [1.474, 7.513, 7.794], [3.813, 1.093, 11.94], [8.383, 5.905, 6.241], [7.542, 0.557, 8.015], [5.347, 9.317, 7.767], [9.937, 8.491, 6.031], [5.214, 8.133, 8.882], [2.143, 9.734, 5.956], [10.684, 3.279, 12.041], [4.62, 10.51, 14.797], [4.116, 8.273, 10.022], [0.14, 6.436, 10.123], [5.153, 6.782, 7.967], [8.458, 3.424, 8.106], [5.832, 2.733, 11.653], [2.932, 2.97, 9.021], [4.128, 5.344, 14.457], [5.375, 6.476, 6.37], [9.319, 4.274, 14.109], [8.534, 5.994, 7.866], [2.469, 8.984, 11.921], [9.028, 3.075, 6.608], [8.12, 6.588, 14.234], [10.059, 5.059, 9.5], [8.937, 9.77, 6.121], [0.869, 5.785, 11.44], [9.098, 7.178, 5.494], [3.725, 9.862, 5.515], [1.899, 6.135, 7.014], [7.838, 2.098, 10.235], [8.52, 4.809, 8.977], [8.036, 8.362, 10.466], [2.922, 4.879, 6.775], [5.168, 9.394, 6.139], [10.449, 7.977, 7.486], [8.384, 8.008, 13.535], [0.84, 8.941, 5.252], [6.67, 7.996, 9.666], [9.411, 7.488, 10.237], [2.565, 1.35, 14.909], [1.351, 4.216, 11.47], [6.382, 10.398, 5.706], [2.355, 1.893, 7.967], [3.782, 8.157, 11.579], [4.212, 2.312, 9.664], [7.362, 3.285, 11.421], [8.192, 1.866, 5.912], [4.944, 1.617, 10.902], [2.261, 3.598, 5.983], [1.403, 7.139, 9.363], [8.988, 4.465, 5.757], [9.641, 2.965, 13.206], [7.872, 5.019, 13.975], [3.842, 1.648, 26.329], [5.466, 0.82, 17.096], [2.553, 3.401, 26.699], [4.425, 9.614, 20.238], [1.176, 3.4, 25.229], [0.054, 8.65, 24.933], [7.834, 5.143, 24.739], [7.829, 8.645, 24.738], [2.466, 4.036, 18.521], [3.839, 8.648, 26.33], [5.785, 8.664, 21.52], [5.307, 5.149, 24.932], [4.993, 6.898, 26.75], [6.378, 6.949, 23.095], [2.58, 8.648, 24.747], [5.798, 3.767, 21.417], [3.042, 1.684, 17.456], [6.388, 1.392, 18.872], [4.43, 1.181, 19.543], [7.798, 6.897, 26.691], [5.267, 7.81, 15.101], [4.93, 7.754, 18.973], [1.176, 6.901, 25.231], [1.283, 6.989, 23.133], [2.548, -0.102, 26.701], [2.238, 8.791, 22.615], [7.747, 4.874, 21.11], [3.844, 5.148, 26.327], [3.569, -0.046, 21.896], [6.428, 3.4, 25.224], [1.404, 0.036, 23.137], [10.239, 6.901, 26.754], [4.995, 3.399, 26.752], [2.55, 6.901, 26.703], [6.297, -0.546, 19.357], [2.482, 5.455, 20.561], [9.087, 8.648, 26.322], [2.584, 5.152, 24.746], [0.057, 1.651, 24.933], [5.303, 8.65, 24.934], [6.827, 3.481, 23.108], [9.089, 1.649, 26.323], [3.128, 10.354, 13.263], [0.725, 4.714, 19.733], [4.99, -0.1, 26.754], [2.71, 1.723, 22.622], [7.797, -0.099, 26.687], [10.237, -0.101, 26.751], [4.003, 5.792, 19.051], [6.611, -0.033, 23.17], [7.8, 3.402, 26.7], [8.771, 6.896, 22.228], [6.42, -0.1, 25.222], [7.831, 1.657, 24.739], [7.67, 8.827, 22.436], [0.06, 5.151, 24.938], [10.242, 3.398, 26.753], [4.182, 3.074, 22.326], [1.174, -0.1, 25.229], [9.089, 5.147, 26.325], [5.015, 5.278, 17.359], [5.19, 5.757, 20.872], [6.423, 6.9, 25.221], [3.821, 6.487, 23.074], [2.086, 5.227, 22.572], [3.502, 7.997, 21.204], [7.212, 6.396, 19.104], [2.582, 1.646, 24.747], [8.815, 4.72, 22.804], [5.304, 1.65, 24.934], [7.92, 1.49, 22.577], [4.637, 3.68, 19.588], [2.557, 4.204, 12.609], [9.947, 8.362, 13.643], [4.812, 8.97, 12.695], [8.387, 6.535, 20.464], [9.864, 6.252, 19.787], [0.348, 5.495, 17.749], [0.212, 4.869, 21.695], [1.602, 3.34, 23.155], [6.723, 8.116, 18.841], [8.032, 8.301, 20.317], [1.068, 2.132, 15.47], [1.706, 9.394, 14.451], [6.582, 3.137, 17.622], [4.134, 1.312, 16.175], [0.304, 8.267, 18.361], [5.812, 4.082, 16.478], [2.225, 2.319, 20.491], [6.83, 2.099, 20.788], [5.643, 9.096, 14.307], [10.439, 1.881, 14.186], [0.613, 7.48, 15.803], [1.013, 6.954, 17.367], [2.612, 9.581, 19.134], [2.62, 6.806, 17.862], [8.312, 2.402, 12.573], [0.228, 0.442, 19.52], [7.404, 9.135, 14.252], [0.886, 8.743, 21.035], [9.332, 2.868, 22.727], [9.955, 1.572, 18.461], [3.236, 2.594, 19.174], [1.006, 9.363, 19.504], [3.074, 5.716, 13.308], [4.681, 2.888, 15.756], [1.321, 3.67, 15.645], [10.143, 3.083, 19.176], [1.763, 6.799, 13.826], [7.261, 8.416, 17.392], [8.861, -0.155, 22.049], [4.993, 7.057, 22.036], [7.806, 8.033, 12.055], [8.35, 1.13, 18.337]]}, "notes_on_the_results": {"note": "This is one small cell. Its step scatters from cell to cell by 0.6 to 1.2 V, depending on the layer, so only the mean of many is a prediction. A state's shares are as the DFT code divides it among the atoms, and another division would give other shares. In 27 of the 111 cells in the mean, cutting 3 bonds or fewer would part the two films. The other 84 have a mean shift of −0.61 ± 0.08 V."}, "run_times": ["melt and quench of 2 cells with the learned potential PET-MAD, 64 runs (186 atoms): 2,496 to 8,073 s each on 4 vCPUs (AMD EPYC, Intel Xeon).", "r²SCAN relaxation, 127 runs (186 atoms): 136 to 1,476 s each on 16 vCPUs (AMD EPYC, Intel Xeon).", "HSE06 single point, 4 runs (186 atoms): 783 to 1,793 s each on 16 vCPUs (AMD EPYC, Intel Xeon)."]}